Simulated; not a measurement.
{"formula": "Sr7Ca5", "space_group": "Cmmm", "property": "relaxed structure and formation energy", "method": {"name": "r²SCAN", "program": "dft", "known_error": "On alloys and other crystals with few anions or none in our tests, it missed measured formation enthalpies by 0.05 eV per atom and volumes by 1.5% on average. Its competing phases and elements may have used any of our builds. Put on one zero, their energies agreed within 0.13 meV per atom in nine of ten, but about one magnetic run in fifty ended in another state."}, "notes": ["A learned potential took the relaxation's first steps, and DFT finished it. No distortion of lower symmetry was looked for, except any that an order of spins or orbitals brings, so the crystal may be unstable against one.", "The hull is built from a list of measured and predicted phases of these elements, in the same method. Most of those were relaxed by a learned potential and then loosely by DFT, which in a few left the potential's cell as it was.", "The states at the Fermi level are averaged over about 0.1 eV.", "A label such as Sr1 counts that element's sites, in the structure's order.", "The formation energy is relative to fcc Sr (ferromagnetic in r²SCAN, unlike the real metal; the moments lower that metal by about 8 meV per Sr atom) and fcc Ca."], "caution": "Some of these results are doubtful; see the notes after them.", "structure": {"cell": {"a": 9.239, "b": 28.424, "c": 4.59}, "sites": [["Sr", "2a", 0, 0, 0], ["Sr", "4i", 0, 0.1713, 0], ["Sr", "8q", 0.2359, 0.4132, 0.5], ["Ca", "2b", 0.5, 0, 0], ["Ca", "4f", 0.25, 0.25, 0.5], ["Ca", "4i", 0, 0.3244, 0]], "relaxed_in": "r²SCAN", "before_relaxation": {"source": "a calculated one from the Alexandria database", "space_group": "Cmmm", "cell": {"a": 8.228, "b": 24.736, "c": 5.796}, "sites": [["Sr", "2a", 0, 0, 0], ["Sr", "4i", 0, 0.1723, 0], ["Sr", "8q", 0.2444, 0.4146, 0.5], ["Ca", "2b", 0.5, 0, 0], ["Ca", "4f", 0.25, 0.25, 0.5], ["Ca", "4i", 0, 0.3321, 0]]}}, "values": {"formation_energy_eV_per_atom": 0.001, "energy_above_hull_meV_per_atom": 10, "cohesive_energy_eV_per_atom": 1.91, "band_gap_eV": 0.0, "states_at_fermi_level_per_eV_per_atom": 0.41, "unenhanced_sommerfeld_coefficient_mJ_per_K2_per_mol_of_atoms": 0.97, "density_g_per_cm3": 2.24, "volume_Å3_per_atom": 50.23, "magnetic_order": "none", "dimensions_of_bonding": 3, "is_polar": false, "nearest_neighbours_Å": {"Ca–Ca": 3.88, "Sr–Ca": 3.95, "Sr–Sr": 4.12}, "neighbours": {"Sr1": "10 Sr (8 at 4.16 and 2 at 4.59 Å)", "Sr2": "5 Ca (4 at 3.95 and 1 at 4.35 Å) and 6 Sr (4 at 4.12 and 2 at 4.59 Å)", "Sr3": "4 Ca (2 at 4.01 and 2 at 4.05 Å) and 7 Sr at 4.12 to 4.59 Å", "Ca1": "8 Sr at 4.01 Å", "Ca2": "4 Ca at 3.88 Å and 4 Sr at 3.95 Å", "Ca3": "4 Ca at 3.88 Å and 5 Sr (4 at 4.05 and 1 at 4.35 Å)"}, "lowest_mixture_of_other_formulas": [{"formula": "Sr2Ca", "space_group": "P-3m1", "share_of_atoms": 0.875, "formation_energy_eV_per_atom": -0.01, "structure_is_from": "our own calculations"}, {"formula": "Ca", "share_of_atoms": 0.125}], "energy_above_that_mixture_meV_per_atom": 10}, "notes_on_the_results": {"notes": ["The crystal's relaxation moved far from the starting structure.", "Another structure of this formula, one from Alexandria in space group Cmmm too, with much the same sites, lies 18 meV per atom above the crystal.", "No moments are counted, by the atomic spheres and the net moment, but the run that gives its energy is spin-polarised, which the real crystal may not be. Its spin density's absolute value adds up to 0.43 μB per atom. Other results here may be for a state without spin."]}, "run_times": {"relaxation_and_ground_state": ["The learned potential PET-MAD, first guess at the structure, which DFT may not use (12 atoms): 17 s on 4 vCPUs (AMD EPYC).", "r²SCAN single point, 7 runs (12 atoms): from 11 s (48 k-points, light settings) to 71 s (18 k-points, spin-polarised) on 4 vCPUs (AMD EPYC), summing to 6.1 min.", "r²SCAN single point, 4 runs (spin-polarised, light settings): from 25 s (12 atoms, 48 k-points) to 39 s (24 atoms, 36 k-points) on 16 vCPUs (AMD EPYC), summing to 2.1 min.", "r²SCAN relaxation, 7 runs (12 atoms): from 17 s (80 k-points, 6 steps) to 6.0 min (144 k-points, spin-polarised, 13 steps) on 16 vCPUs (AMD EPYC), summing to 25 min.", "r²SCAN single point with band energies, 3 runs (12 atoms, bands at 83 k-points): from 19 s (72 k-points) to 2.3 min (144 k-points, spin-polarised) on 16 vCPUs (AMD EPYC), summing to 3.0 min.", "Together these used 8.4 vCPU-hours."]}}